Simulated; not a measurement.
{"formula": "ScIr2Al", "space_group": "P4/mmm", "property": "orbital make-up of the electronic states", "method": {"name": "r²SCAN, with Löwdin's projections of the states", "program": "our DFT code", "known_error": "In our tests on 61 crystals, our DFT code and VASP agreed within 0.05 eV on a centre and 1 point on a share nine times in ten, but another choice of orbitals often changes a share by 10 to 60% of itself, and typically moves a centre by 0.1 eV, or by 0.3 for an early metal's d and 0.7 for a metal's p."}, "notes": ["Our DFT code projects the states on free atoms' orbitals, made orthogonal by Löwdin's method, and our own script averages over energy, so counts and shares are approximate.", "A shell's centre is the mean energy of the middle 80% of its filled states, over all its element's atoms, and its marks are the means around their 10% and 90% points. Its count includes its share of the bonds, so a formally empty shell has one too.", "Energies are from the Fermi level, and states are counted down to −12 eV, or −17 for Sc 3d and Al 3p. A shell may have gaps between its marks, so its centre is a mean and needn't be a level. Weight in a distant band can pull a mark far out, and the centre too.", "Densities of states are of both spins, and are converged to about 5%, except beside narrow peaks and in dips. Those at the Fermi level are averaged over about 0.1 eV, so beside a steep edge they take in its tail.", "The rest of the states lies in shells that aren't named, such as most elements' outer s, or in no orbital, as between the atoms. Most metals' empty p shells aren't projected on, so their neighbours' counts and shares take in part of that weight.", "The d shell of Sc is wide enough to take in part of the neighbours' states, so its weight in the filled states and at the Fermi level can be too high.", "These states are calculated without spin–orbit coupling, which would split Ir 5d."], "structure": {"cell": {"a": 3.109, "c": 6.19}, "sites": [["Sc", "1a", 0, 0, 0], ["Ir", "2h", 0.5, 0.5, 0.2663], ["Al", "1b", 0, 0, 0.5]], "relaxed_in": "r²SCAN", "starting_structure": "a calculated one from the Open Quantum Materials Database"}, "values": {"filled_shells": {"Sc 3d": {"electrons_per_atom": 1.9, "centre_eV": -3.43, "lower_mark_eV": -5.6, "upper_mark_eV": -1.4}, "Ir 5d": {"electrons_per_atom": 8.1, "centre_eV": -3.65, "lower_mark_eV": -5.7, "upper_mark_eV": -2.0}, "Al 3p": {"electrons_per_atom": 2.2, "centre_eV": -5.02, "lower_mark_eV": -8.3, "upper_mark_eV": -1.7}}, "states_at_the_fermi_level_per_eV_per_atom": 0.2, "mean_states_per_eV_per_atom_in_ranges_from_the_fermi_level": {"−1.5 to 0 eV": 0.18, "−0.3 to 0 eV": 0.11, "0 to 0.3 eV": 0.36, "0 to 1.5 eV": 0.61}, "shares_at_the_fermi_level_percent": {"Ir 5d": 75, "Al 3p": 9, "Sc 3d": 8, "the rest": 8}, "states_at_the_fermi_level_per_eV_per_atom_of_its_element": {"Sc 3d": 0.061, "Ir 5d": 0.3, "Al 3p": 0.071}}, "ground_state": {"method": "r²SCAN", "program": "our DFT code", "energy_above_hull_meV_per_atom": 28, "magnetic_order": "none"}, "notes_on_the_results": {"notes": ["Within 1.5 eV of the Fermi level the density of states, per eV and atom and averaged over about 0.1 eV, is highest (0.76) at +0.60 eV. Within 1.5 eV of the Fermi level it is lowest (0.083) at −0.30 eV.", "The remaining notes are on the crystal's structure and ground state.", "The crystal lies 28 meV per atom above another structure of this formula, one from the Materials Project in space group Fm-3m."]}, "run_times": {"this_property": ["Our DFT code, r²SCAN single point with density of states (4 atoms, 726 k-points, 4,851-point k-mesh for the density of states): 22 s on 4 vCPUs (Intel Xeon)."]}}